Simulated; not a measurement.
{"formula": "V10Si6C", "space_group": "P-31m", "property": "surface energy and work function", "of": {"face": "(0 0 0 1)", "terminations": ["2 V, with V3Si3 at 1.19 Å beneath it as cut", "V3Si3, with V2C at 1.20 Å beneath it as cut"]}, "method": {"name": "r²SCAN on a slab", "program": "dft", "known_error": "In our r²SCAN tests on four faces of Fe and Ni, work functions were 0.25 to 1.0 eV too low, and Fe's mean surface energy matched measurement; other magnets' are untested."}, "notes": ["The slab was started in the crystal's magnetic order, and no other was tried at the face.", "The surface stress is rough: in our test on one face of a metal, it went from 0.8 to 1.9 N/m with the mesh and the thickness.", "The cut breaks 32.1 V–V (2.40 to 3.03 Å) and 27.5 V–Si (2.46 to 2.65 Å) bonds per nm², for the two new faces together.", "The slab's two sides differ, so its energy and stress are their means, and any pair of numbers is in the order of the terminations.", "The slab is bare and stoichiometric. A learned potential (PET-OMat) chose its cut and starting positions, from which r²SCAN relaxed it, with its middle held. A reconstruction may have been missed, and no other thickness was tried."], "caution": "The crystal's structure or ground state is in some doubt; see the notes after the results.", "structure": {"cell": {"a": 7.1, "c": 4.791}, "sites": [["V", "2c", "1/3", "2/3", 0], ["V", "2d", "1/3", "2/3", 0.5], ["V", "6k", 0.2377, 0, 0.2456], ["Si", "6k", 0.4016, 0, 0.7428], ["C", "1a", 0, 0, 0]], "relaxed_in": "r²SCAN", "starting_structure": "a guess, made by putting other elements into another crystal's structure, and relaxing or resizing it with learned potentials", "slab": {"atoms": 51, "thickness_A": 14.4, "surface_cell": {"a": 7.1, "b": 7.1, "gamma": 120.0}}}, "values": {"mean_surface_energy_J_per_m2": 2.3, "work_function_eV": [3.51, 4.42], "mean_tensile_surface_stress_averaged_over_directions_N_per_m": 1.4, "outer_atoms_move_out_from_slab_middle_A": [{"V": 0.09}, {"V": -0.22, "Si": 0.02}]}, "ground_state": {"method": "r²SCAN", "program": "dft", "energy_above_hull_meV_per_atom": 0, "magnetic_order": "ferromagnetic", "kind_of_order_is_decided_in_this_method": false}, "notes_on_the_results": {"notes": ["Another cut of this face gives 2.35 J/m².", "The remaining notes are on the crystal's structure and ground state.", "The magnetic order is undecided, since the lowest states are too close to rank with confidence. DFT often gives a metal weak moments that the real one lacks, so this one's may not be real."]}, "run_times": {"this_property": ["The learned potential PET-OMat, first guess at the structure, which DFT may not use (17 atoms): 9 s on 4 vCPUs (Intel Xeon).", "The learned potential PET-OMat, screening and relaxations of candidate slabs, 4 runs: from 29 s (at most 96 atoms, 1 face) to 1.9 min (at most 96 atoms, 11 faces) on 16 vCPUs, summing to 4.2 min.", "r²SCAN relaxation in a fixed cell, 4 runs (spin-polarised, cell with vacuum): from 89 s (51 atoms, 36 k-points, 5 steps) to 4.6 min (51 atoms, 30 k-points, 6 steps) on 16 vCPUs (AMD EPYC), summing to 12 min.", "r²SCAN single point, 10 runs (spin-polarised): from 38 s (17 atoms, 896 k-points) to 3.5 min (51 atoms, 56 k-points, cell with vacuum) on 16 vCPUs, summing to 20 min.", "Together these used 9.5 vCPU-hours.", "These runs were for 4 cuts of its faces together."]}}